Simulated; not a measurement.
{"formula": "Ba2GeP2", "space_group": "P2_1/c", "property": "spin–orbit splittings at the band edges", "method": {"name": "r²SCAN with spin–orbit coupling", "program": "dft", "known_error": "In our tests on 11 semiconductors with no atom heavier than tellurium, r²SCAN's split-off energies were typically 5% under the measured ones (in Carrier and Wei, arXiv:cond-mat/0403409), while its gaps are usually too narrow, and its spin splittings have had only one test against measurement (Sakano et al., arXiv:1205.3005)."}, "notes": ["The bands, and so the gap, were made self-consistent with spin–orbit coupling, with no atom moved.", "The crystal has an inversion, which with time reversal keeps every level twofold, so no band's spins are split.", "Coordinates of k are in the reciprocal axes of the conventional cell."], "caution": "The crystal's structure or ground state is in some doubt; see the notes after the results.", "values": {"r²SCAN_gap_without_the_coupling_eV": 0.68, "r²SCAN_gap_with_the_coupling_eV": 0.68, "valence_top_at": "Γ", "conduction_bottom_at": "near k = (0.18, 0, −0.36)", "valence_spin_splitting_meV": 0, "valence_spin_splitting_coefficient_α_eV_Å": 0, "conduction_spin_splitting_meV": 0, "conduction_spin_splitting_coefficient_α_eV_Å": 0}, "structure": {"cell": {"a": 8.56, "b": 9.533, "c": 7.495, "beta": 105.97}, "sites": [["Ba", "4e", 0.0075, 0.1428, 0.261], ["Ba", "4e", 0.4805, 0.6628, 0.0994], ["Ge", "4e", 0.357, 0.0296, 0.9738], ["P", "4e", 0.2368, 0.5989, 0.6581], ["P", "4e", 0.2447, 0.096, 0.6727]], "relaxed_in": "r²SCAN+rVV10", "starting_structure": "a calculated one from the Materials Project"}, "ground_state": {"method": "r²SCAN+rVV10", "program": "dft", "energy_above_hull_meV_per_atom": 0, "magnetic_order": "none"}, "notes_on_the_results": {"notes": ["Without the coupling, neither edge is a threefold level that lies clear of the other bands, so no split-off energy is given.", "The remaining notes are on the crystal's structure and ground state.", "At its size, the gap in r²SCAN+rVV10 is typically 20 to 40% too narrow, by our tests, and can be under half the real one."]}, "run_times": {"this_property": ["r²SCAN single point (20 atoms, 20 k-points): 16 s on 4 vCPUs (AMD EPYC).", "r²SCAN single point (20 atoms, 72 k-points): 13 s on 16 vCPUs (AMD EPYC).", "r²SCAN single point with band energies, 4 runs (20 atoms, 40 k-points): from 23 s (bands at 60 k-points) to 29 s (bands at 48 k-points) on 16 vCPUs (AMD EPYC), summing to 1.8 min.", "r²SCAN+SOC single point with band energies (20 atoms, 36 k-points, with a search for the band edges): 20 min on 16 vCPUs (AMD EPYC).", "Together these used 5.8 vCPU-hours."]}}